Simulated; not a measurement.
{"formula": "Pm2O3", "space_group": "Ia-3", "property": "relaxed structure and formation energy", "method": {"name": "r²SCAN", "program": "our DFT code", "known_error": "On compounds of trivalent lanthanides with 4f in the core in our tests, it missed measured volumes by 1.5% and five formation enthalpies by 0.1 eV per atom on average. Its competing phases and elements may have used any of our builds. Put on one zero, their energies agreed within 0.13 meV per atom in nine of ten, but about one magnetic run in fifty ended in another state."}, "notes": ["A learned potential took the relaxation's first steps, and DFT finished it. No distortion of lower symmetry was looked for, except any that an order of spins or orbitals brings, so the crystal may be unstable against one.", "The hull is built from a list of measured and predicted phases of these elements, in the same method. Most of those were relaxed by a learned potential and then loosely by DFT, which in a few left the potential's cell as it was.", "The density takes Pm's mass number as 145.", "A label such as Pm1 counts that element's sites, in the structure's order.", "The formation energy is relative to double hcp Pm and O₂ molecules.", "Pm is calculated as trivalent, with its 4f electrons held in the core, so their moment and levels are left out. Its PAW file is pslibrary's, regenerated with an added f projector that was set by agreement with VASP.", "Holding 4f in the core leaves false steps in formation energy from one lanthanide to the next. In our tests against measurement, and relative to La₂O₃, the sesquioxides in plain r²SCAN are bound too weakly by 0.4 eV for each Pr, 0.25 for Nd and 0.1 for Sm, and too strongly by up to 0.1 for Tb to Er and 0.2 for Tm. Gd's and Lu's, with 4f in the valence, are 0.15 and 0.2 too weak on that scale. The steps are smaller in alloys. The energy above the hull mostly cancels these steps. A frozen 4f shell overstates the lanthanides' contraction. In our r²SCAN tests against measured cells, insulators' volumes were typically 2% too large with Pr or Nd and 1 to 2% too small with Dy to Tm, against 0.5% too large with Y, La or Lu.", "Promethium has no stable isotope, so this crystal is radioactive.", "The gap in r²SCAN is usually too narrow, but the 4f levels that are left out, above all Pr's and Tb's, can really lie inside a wide gap, and make the real one narrower still."], "values": {"formation_energy_eV_per_atom": -3.675, "energy_above_hull_meV_per_atom": 0, "band_gap_eV": 4.22, "gap_is_direct": false, "least_direct_gap_eV": 4.26, "density_g_per_cm3": 6.68, "volume_Å3_per_atom": 16.78, "magnetic_order_without_4f_moments": "none", "dimensions_of_bonding": 3, "is_polar": false, "nearest_neighbours_Å": {"Pm–O": 2.34}, "neighbours": {"Pm1": "6 O at 2.38 Å [PmO₆ octahedron, angles 79 to 101°]", "Pm2": "6 O (4 at 2.34 and 2 at 2.43 Å)", "O": "4 Pm (2 at 2.34, 1 at 2.38 and 1 at 2.43 Å)"}, "shortest_distances_of_other_pairs_Å": {"Pm–Pm": 3.67}, "lowest_mixture_of_other_formulas": [{"formula": "Pm7O12", "space_group": "R-3", "share_of_atoms": 0.76, "formation_energy_eV_per_atom": -3.274, "structure_is_by_analogy": true}, {"formula": "PmO", "space_group": "Fm-3m", "share_of_atoms": 0.24, "formation_energy_eV_per_atom": -2.977, "structure_is_by_analogy": true}], "energy_above_that_mixture_meV_per_atom": -472}, "measured": ["Measured: density 6.765 g/cm³ (cubic).", "Measured: density 6.85 g/cm³ (C-form (cubic))."], "structure": {"cell": {"a": 11.032}, "sites": [["Pm", "8a", 0, 0, 0], ["Pm", "24d", 0.2811, 0, 0.25], ["O", "48e", 0.1001, 0.1407, 0.6288]], "relaxed_in": "r²SCAN", "before_relaxation": {"source": "a calculated one from the Materials Project", "space_group": "Ia-3", "cell": {"a": 11.011}, "sites": [["Pm", "8a", 0, 0, 0], ["Pm", "24d", 0.2809, 0, 0.25], ["O", "48e", 0.1001, 0.1408, 0.6287]]}}, "notes_on_the_results": {"notes": ["Through its 6 O, each Pm shares edges with 6 Pm, and corners with 6 Pm (Pm–O–Pm 123 to 125°).", "Another structure of this formula, one from the Materials Project in space group P-3m1, lies 12 meV per atom above the crystal.", "The relaxed crystal is itself among the listed phases, one from the Materials Project, and the Materials Project or the COD lists a sample in its space group.", "No moments survive from a start with parallel spins.", "The band gap is indirect, from a point near k = (0.5, 0, 0) to Γ. At their nearest, the two edges' k-points lie 0.28 Å⁻¹ apart. The least direct gap lies at Γ. Here k is in the reciprocal axes of the conventional cell."]}, "run_times": {"relaxation_and_ground_state": ["The learned potential PET-OMat, first guess at the structure, which DFT may not use (40 atoms): 9 s on 4 vCPUs (Intel Xeon).", "Our DFT code, r²SCAN single point, 2 runs (40 atoms): 18 s (4×4×4 k-mesh) and 54 s (3×3×3 k-mesh, spin-polarised) on 4 vCPUs (Intel Xeon).", "Our DFT code, r²SCAN relaxation (40 atoms, 3×3×3 k-mesh, 5 steps): 15 s on 4 vCPUs (AMD EPYC 9R45).", "Our DFT code, r²SCAN single point with band energies (40 atoms, 3×3×3 k-mesh, bands at 26 k-points): 19 s on 16 vCPUs (AMD EPYC).", "Our DFT code, r²SCAN single point with band energies (40 atoms, 3×3×3 k-mesh, bands at 12 k-points): 22 s on 4 vCPUs (AMD EPYC 9R45).", "Together these used 13 vCPU-minutes."]}}